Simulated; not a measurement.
{"formula": "Hg3O2Cl2", "space_group": "P2_1/c", "property": "electric field gradients and quadrupole couplings", "method": {"name": "r²SCAN", "program": "dft", "known_error": "These runs use's own PAW data, which differ from the ground state's."}, "notes": ["The gradients are for atoms at rest. Vzz is the tensor's principal value of largest size. A coupling is the size of eQVzz/h, for the isotope's tabulated quadrupole moment Q (Stone, IAEA, INDC(NDS)-0833, 2021). A site's number counts its element's sites in the structure's order.", "Spin–orbit coupling is left out, which can move the gradients at and beside Hg. In our tests it moved some heavy elements' by next to nothing, and Bi's in Bi₂Se₃ by over half."], "caution": "Some of these results are doubtful; see the notes after them.", "values": {"sites": {"Hg1": {"Vzz_1e21_V_per_m2": -52.7, "asymmetry": 0.17, "Vzz_axis": "towards a neighbouring O", "isotope": "201Hg", "quadrupole_coupling_size_MHz": 493, "highest_NQR_line_MHz": 248}, "Hg2": {"Vzz_1e21_V_per_m2": -27.5, "asymmetry": 0.68, "Vzz_axis": "towards a neighbouring O", "isotope": "201Hg", "quadrupole_coupling_size_MHz": 257, "highest_NQR_line_MHz": 138}, "O": {"Vzz_1e21_V_per_m2": -5.53, "asymmetry": 0.7, "isotope": "17O", "quadrupole_coupling_size_MHz": 3.42, "highest_NQR_line_MHz": 0.951}, "Cl": {"Vzz_1e21_V_per_m2": 5.51, "asymmetry": 0.99, "isotope": "35Cl", "quadrupole_coupling_size_MHz": 10.9, "highest_NQR_line_MHz": 6.26}}}, "structure": {"cell": {"a": 6.314, "b": 6.947, "c": 6.903, "beta": 113.52}, "sites": [["Hg", "2a", 0, 0, 0], ["Hg", "4e", 0.4188, 0.1388, 0.7643], ["O", "4e", 0.3283, 0.1039, 0.0625], ["Cl", "4e", 0.2161, 0.6234, 0.9523]], "relaxed_in": "r²SCAN", "starting_structure": "a calculated one from the Materials Project"}, "ground_state": {"method": "r²SCAN", "program": "dft", "energy_above_hull_meV_per_atom": 9, "magnetic_order": "none"}, "notes_on_the_results": {"notes": ["We haven't compared a gradient at Hg1 and Hg2 with measurement, so the known error doesn't cover it.", "Where the asymmetry is near 1, Vzz's sign and axis say little.", "The remaining notes are on the crystal's structure and ground state.", "Another structure of this formula, a measured one (COD 2106236) in space group P2_1/c too but with its atoms arranged differently, lies 8 meV per atom below the crystal.", "At its size, the gap in r²SCAN is typically 20 to 40% too narrow, by our tests, and can be under half the real one."]}, "run_times": {"this_property": ["r²SCAN single point with electric field gradients (14 atoms, 150 k-points): 40 s on 4 vCPUs (Intel Xeon)."]}}